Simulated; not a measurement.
{"formula": "RbTi2(PO4)3", "space_group": "R-3c", "property": "relaxed structure and formation energy", "method": {"name": "r²SCAN", "program": "dft", "known_error": "On oxides and halides in our tests, it missed measured formation enthalpies by 0.07 eV per atom and volumes by 1% on average. Its competing phases and elements may have used any of our builds. Put on one zero, their energies agreed within 0.13 meV per atom in nine of ten, but about one magnetic run in fifty ended in another state."}, "notes": ["A learned potential took the relaxation's first steps, and DFT finished it. No distortion of lower symmetry was looked for, except any that an order of spins or orbitals brings, so the crystal may be unstable against one.", "The hull is built from a list of measured and predicted phases of these elements, in the same method. Most of those were relaxed by a learned potential and then loosely by DFT, which in a few left the potential's cell as it was.", "In our tests the cohesive energies of 22 transition metals missed by 0.4 eV per atom on average, and a compound carries its elements' errors in proportion.", "A label such as O1 counts that element's sites, in the structure's order.", "The formation energy is relative to bcc Rb, ω-Ti (lower in r²SCAN than its usual form), black P (measured enthalpies usually start from red P or else from white P, which lies higher) and O₂ molecules.", "In a wide-gap oxide of Ti, V, Nb, Ta, Mo or W, the gap in r²SCAN is typically 0 to 15% below the measured edge of absorption, by our tests."], "values": {"formation_energy_eV_per_atom": -2.789, "energy_above_hull_meV_per_atom": 0, "cohesive_energy_eV_per_atom": 5.81, "band_gap_eV": 3.18, "gap_is_direct": false, "least_direct_gap_eV": 3.2, "density_g_per_cm3": 3.26, "volume_Å3_per_atom": 13.18, "magnetic_order": "none", "dimensions_of_bonding": 3, "is_polar": false, "nearest_neighbours_Å": {"P–O": 1.53, "Ti–O": 1.94, "Rb–O": 2.88}, "neighbours": {"Rb": "12 O (6 at 2.88 and 6 at 3.39 Å) [6 more O at 4.02 Å]", "Ti": "6 O (3 at 1.94 and 3 at 1.95 Å) [TiO₆ octahedron, angles 87 to 97°]", "P": "4 O at 1.53 Å", "O1": "1 P at 1.53 Å, 1 Ti at 1.95 Å (P–O–Ti 160°) and 1 Rb at 2.88 Å", "O2": "1 P at 1.53 Å, 1 Ti at 1.94 Å (P–O–Ti 143°) and 1 Rb at 3.39 Å"}, "shortest_distances_of_other_pairs_Å": {"Rb–Ti": 3.57, "Rb–P": 3.61}, "lowest_mixture_of_other_formulas": [{"formula": "Rb3Ti3O(PO4)3(P2O7)", "space_group": "Pca2_1", "share_of_atoms": 0.574, "formation_energy_eV_per_atom": -2.758, "structure_is_from": "the Materials Project"}, {"formula": "Ti2O(PO4)2", "space_group": "C2/m", "share_of_atoms": 0.241, "formation_energy_eV_per_atom": -2.845, "structure_is_by_analogy": true}, {"formula": "TiP2O7", "space_group": "P2_1/c", "share_of_atoms": 0.185, "formation_energy_eV_per_atom": -2.691, "structure_is_by_analogy": true}], "energy_above_that_mixture_meV_per_atom": -23}, "measured": ["Measured at 295 K: a = 8.290 Å and c = 23.530 Å (Duhlev, Acta Crystallographica C, 1994; COD 2010095). The relaxed volume is 1.6% larger. In the measured cell, the relaxed fractional coordinates put every atom within 0.01 Å of its measured place.", "Measured: volume 12.97 Å³/atom (295 K, diffraction)."], "structure": {"cell": {"a": 8.335, "c": 23.659}, "sites": [["Rb", "6b", 0, 0, 0], ["Ti", "12c", 0, 0, 0.1511], ["P", "18e", 0.2794, 0, 0.25], ["O", "36f", 0.0314, 0.2011, 0.898], ["O", "36f", 0.0657, 0.2121, 0.1995]], "relaxed_in": "r²SCAN", "before_relaxation": {"source": "a measured one from the Crystallography Open Database", "space_group": "R-3c", "cell": {"a": 8.29, "c": 23.53}, "sites": [["Rb", "6b", 0, 0, 0], ["Ti", "12c", 0, 0, 0.1514], ["P", "18e", 0.2804, 0, 0.25], ["O", "36f", 0.0304, 0.2008, 0.8982], ["O", "36f", 0.0657, 0.2126, 0.1993]]}}, "notes_on_the_results": {"notes": ["Through its 6 O, Ti shares corners with 6 P. Through its 4 O, P shares corners with 4 Ti. That count leaves out Rb.", "Another structure of this formula, one from the Materials Project in space group R-3, is level with the crystal, and has nearly the same volume.", "The relaxed crystal is itself among the listed phases, one from the Materials Project, and the Materials Project or the COD lists a sample in its space group.", "No moments survive from a start with parallel spins.", "The band gap is indirect, from Γ to a point near k = (0, 0, 0.9). At their nearest, the two edges' k-points lie 0.24 Å⁻¹ apart. The least direct gap lies at a point near k = (0, 0, 0.63). Here k is in the reciprocal axes of the conventional cell."]}, "run_times": {"relaxation_and_ground_state": ["The learned potential PET-MAD, first guess at the structure, which DFT may not use (36 atoms): 12 s on 4 vCPUs (Intel Xeon).", "r²SCAN single point (36 atoms, 25 k-points, spin-polarised): 21 s on 4 vCPUs (AMD EPYC).", "r²SCAN single point (36 atoms, 108 k-points): 9 s on 16 vCPUs (AMD EPYC).", "r²SCAN relaxation (36 atoms, 25 k-points, 6 steps): 12 s on 16 vCPUs (AMD EPYC).", "r²SCAN single point with band energies, 2 runs (36 atoms, 25 k-points): 7 s (bands at 11 k-points) and 13 s (bands at 36 k-points) on 16 vCPUs (AMD EPYC).", "r²SCAN single point with band energies (36 atoms, 25 k-points, bands at 7 k-points): 12 s on 4 vCPUs (AMD EPYC).", "Together these used 14 vCPU-minutes."]}}